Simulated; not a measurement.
{"formula": "Ti5RhPd4", "space_group": "P4/mmm", "property": "relaxed structure and formation energy", "method": {"name": "r²SCAN", "program": "dft", "known_error": "On alloys and other crystals with few anions or none in our tests, it missed measured formation enthalpies by 0.05 eV per atom and volumes by 1.5% on average. Its competing phases and elements may have used any of our builds. Put on one zero, their energies agreed within 0.13 meV per atom in nine of ten, but about one magnetic run in fifty ended in another state."}, "notes": ["A learned potential took the relaxation's first steps, and DFT finished it. No distortion of lower symmetry was looked for, except any that an order of spins or orbitals brings, so the crystal may be unstable against one.", "The hull is built from a list of measured and predicted phases of these elements, in the same method. Most of those were relaxed by a learned potential and then loosely by DFT, which in a few left the potential's cell as it was.", "In our tests the cohesive energies of 22 transition metals missed by 0.4 eV per atom on average, and a compound carries its elements' errors in proportion.", "The states at the Fermi level are averaged over about 0.1 eV.", "A label such as Ti1 counts that element's sites, in the structure's order.", "The formation energy is relative to ω-Ti (lower in r²SCAN than its usual form), fcc Rh and fcc Pd (ferromagnetic in r²SCAN, unlike the real metal; the moments lower that metal by about 10 meV per Pd atom).", "Our list of phases has no other structure of this formula, so none was compared.", "r²SCAN can give a metal moments that are too large, or that the real one lacks, and can choose the wrong order."], "caution": "Some of these results are doubtful; see the notes after them.", "values": {"formation_energy_eV_per_atom": -0.591, "energy_above_hull_meV_per_atom": 28, "cohesive_energy_eV_per_atom": 5.12, "band_gap_eV": 0.0, "states_at_fermi_level_per_eV_per_atom": 0.88, "unenhanced_sommerfeld_coefficient_mJ_per_K2_per_mol_of_atoms": 2.07, "density_g_per_cm3": 8.32, "volume_Å3_per_atom": 15.32, "magnetic_order": "antiferromagnetic", "kind_of_order_is_decided_in_this_method": false, "net_moment_μB_per_formula_unit": 0.0, "dimensions_of_bonding": 3, "is_polar": false, "nearest_neighbours_Å": {"Ti–Rh": 2.68, "Ti–Pd": 2.77}, "neighbours": {"Ti1": "8 Pd at 2.78 Å and 4 Ti at 2.85 Å [cuboctahedron]", "Ti2": "8 Pd (4 at 2.77 and 4 at 2.78 Å) and 4 Ti at 2.85 Å [cuboctahedron]", "Ti3": "4 Rh at 2.68 Å, 4 Pd at 2.79 Å and 4 Ti at 2.85 Å [cuboctahedron]", "Rh": "8 Ti at 2.68 Å and 4 Rh at 2.85 Å [cuboctahedron]", "Pd1": "8 Ti (4 at 2.77 and 4 at 2.78 Å) and 4 Pd at 2.85 Å [cuboctahedron]", "Pd2": "8 Ti (4 at 2.78 and 4 at 2.79 Å) and 4 Pd at 2.85 Å [cuboctahedron]"}, "shortest_distances_of_other_pairs_Å": {"Rh–Pd": 3.68}, "lowest_mixture_of_other_formulas": [{"formula": "Ti2Pd3", "space_group": "Cmcm", "share_of_atoms": 0.625, "formation_energy_eV_per_atom": -0.616, "structure_is_from": "the Materials Project"}, {"formula": "Ti2Rh", "space_group": "I4/mmm", "share_of_atoms": 0.3, "formation_energy_eV_per_atom": -0.667, "structure_is_from": "the Materials Project"}, {"formula": "Ti2Pd", "space_group": "I4/mmm", "share_of_atoms": 0.075, "formation_energy_eV_per_atom": -0.453, "structure_is_from": "the Materials Project"}], "energy_above_that_mixture_meV_per_atom": 28}, "structure": {"cell": {"a": 2.853, "c": 18.827}, "sites": [["Ti", "1a", 0, 0, 0], ["Ti", "2g", 0, 0, 0.2026], ["Ti", "2g", 0, 0, 0.4066], ["Rh", "1d", 0.5, 0.5, 0.5], ["Pd", "2h", 0.5, 0.5, 0.1017], ["Pd", "2h", 0.5, 0.5, 0.3044]], "relaxed_in": "r²SCAN", "before_relaxation": {"source": "a calculated one from the Alexandria database", "space_group": "P4/mmm", "cell": {"a": 2.88, "c": 18.745}, "sites": [["Ti", "1a", 0, 0, 0], ["Ti", "2g", 0, 0, 0.2024], ["Ti", "2g", 0, 0, 0.4066], ["Rh", "1d", 0.5, 0.5, 0.5], ["Pd", "2h", 0.5, 0.5, 0.1017], ["Pd", "2h", 0.5, 0.5, 0.3041]]}}, "notes_on_the_results": {"notes": ["The magnetic order is undecided, since the lowest states are too close to rank with confidence."]}, "run_times": {"relaxation_and_ground_state": ["The learned potential PET-MAD, first guess at the structure, which DFT may not use (10 atoms): 13 s on 4 vCPUs (AMD EPYC).", "r²SCAN single point, 16 runs (10 atoms): from 15 s (64 k-points, spin-polarised) to 57 s (576 k-points, spin-polarised) on 4 vCPUs (AMD EPYC), summing to 8.4 min.", "r²SCAN single point, 14 runs (spin-polarised): from 9 s (20 atoms, 196 k-points, light settings) to 92 s (40 atoms, 128 k-points, light settings) on 16 vCPUs, summing to 7.2 min.", "r²SCAN relaxation, 3 runs (spin-polarised): from 16 s (10 atoms, 242 k-points, 5 steps) to 42 s (20 atoms, 288 k-points, 4 steps) on 16 vCPUs (AMD EPYC), summing to 88 s.", "r²SCAN single point, 8 runs (20 atoms, spin-polarised, light settings): from 66 s (196 k-points) to 2.0 min (200 k-points) on 16 vCPUs (AMD EPYC), summing to 11 min.", "r²SCAN single point with band energies (20 atoms, 288 k-points, bands at 115 k-points, spin-polarised): 58 s on 16 vCPUs (AMD EPYC).", "Together these used 6.2 vCPU-hours."]}}